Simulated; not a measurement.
{"material": "amorphous SiO₂/largely crystalline HfO₂ with an oxide layer of 75% Ca and 25% Sc", "family": "dipole layers between amorphous silica and largely crystalline hafnia", "design": {"dopant": "Ca", "codopant": "Sc", "share": 25}, "added_cations_1e14_per_cm2": {"Ca": 5.44, "Sc": 1.81}, "method": "Learned potentials made this structure. NEP89 quenched the two films, and PET-MAD relaxed them, and then, with every mass set to 25 u, melted the middle of the stack at 5000 K, held it at 3200 K for 4.5 ps, cooled it to 1400 K in 9 ps and then to 100 K, and relaxed it. r²SCAN at 500 eV (PAW, Γ point, dipole correction) then relaxed it for up to 12 steps, towards 0.12 eV/Å. Atoms tagged 0 stayed where the potentials put them, and those tagged 2 moved as one body. The undoped stacks' and crystalline oxides' values were calculated beforehand in the DFT code, with the same PAW files. A threshold shift is the vacuum step of a blank, which is the same stack with a layer of HfO₂, less this stack's.", "check_against_measurements": "This method missed its check: for six elements, differences between mean shifts were 0.32 V off, where 0.25 was allowed and predicting no change gives 0.44. That supports a large change's direction, and not its size. The other quantities are unchecked. No measured shift was compared for Ca. Measured with Sc alone, in other stacks: −0.05 V for a whole film of its oxide, with fixed charge taken out (Adachi et al., ECS Transactions 11(4), 157, 2007).", "limits": "There is no silicon channel, gate metal or fixed charge, and the layer was put at the interface by hand. The potentials have no explicit long-range electrostatics. PET-MAD's energies favour large dipoles more than r²SCAN's do, so it probably exaggerates differences between layers. The slab's free faces can set its gap. The melt's height is fixed by an assumed volume for each oxide, which the added thickness mostly repeats.", "note": "This is one small glass. Its step scatters from glass to glass by 0.6 to 1.2 V, depending on the layer, so only the mean of many is a prediction. A state's shares are as the DFT code divides it among the atoms, and another division would give other shares.", "zero_of_the_shifts": "The blank only adds HfO₂ to HfO₂, which should shift nothing, yet its vacuum step lies 0.26 ± 0.05 V from that of the stack with no layer, for an unknown cause. So the zero of these shifts is unsure by about that much, and those from the blank were mostly more negative than the measured ones.", "threshold_shift_of_all_cells_V": {"mean": -0.64, "standard_error": 0.078, "cells": 128, "mean_from_the_stack_with_no_layer": -0.376}, "r2SCAN": {"vacuum_step_hafnia_less_silica_eV": -2.164, "slab_gap_eV": 3.362, "highest_filled_state_shares": {"O": 0.93, "Si": 0.05, "Hf": 0.0, "Ca": 0.02, "Sc": 0.0}, "lowest_empty_state_shares": {"O": 0.4, "Si": 0.0, "Hf": 0.6, "Ca": 0.0, "Sc": 0.0}, "threshold_shift_V": 0.769, "largest_force_left_eV_per_angstrom": 0.217, "dopants": {"Ca": {"effective_coordination_number": 4.68, "oxygen_bond_angstrom": 2.352, "share_of_its_oxygens_on_Si": 0.82, "share_of_its_oxygens_on_Hf": 0.18}, "Sc": {"effective_coordination_number": 4.74, "oxygen_bond_angstrom": 2.078, "share_of_its_oxygens_on_Si": 0.4, "share_of_its_oxygens_on_Hf": 0.7}}, "Si_O_Si_bridges": 39, "oxygens_on_one_Si": 18, "O_O_bonds": 0}, "structure_from_the_learned_potentials": {"cell_angstrom": [10.5, 10.5, 29.0], "elements": "O O Si O Si O O O O O Si Si O O O O O O O Si O O Si O O O O O Si O O O O Si O Si O Si O O Si O O O Si O O O Si O Si Si Si Si Si O O O O O O O O O Si Si Si Si O Si O Si O O O Hf O O O O O O O Hf Hf O O O O O Hf Hf O O O O O O Hf Hf O O Hf O Hf O O Hf Hf O Hf Hf O O Hf O Hf O O Hf O O O O O O Hf O Hf O O Hf O O O Hf O Hf Hf O O Hf Hf O O O O O Ca Sc O O Ca Ca O O O Sc Ca Ca Ca", "tags": "11101100100001111100010011001010101110101001101101000000001100000111111121221212111222211121221111211111122112211222122221212222112211121122211211111111111111111", "positions_angstrom": [[6.105, 2.594, 18.261], [10.167, 4.641, 9.767], [2.214, 0.621, 9.737], [2.556, 7.418, 8.941], [3.577, 3.169, 13.285], [10.448, 3.787, 15.039], [2.048, 0.667, 8.114], [3.734, 3.728, 6.18], [1.672, 9.565, 10.076], [0.396, 8.59, 7.896], [4.088, 7.032, 8.591], [5.14, 9.681, 7.062], [4.251, 5.845, 7.503], [2.278, 4.052, 12.865], [5.247, 0.301, 12.612], [7.726, 4.937, 12.954], [0.336, 7.318, 10.238], [0.19, 5.633, 12.172], [7.866, 5.01, 7.791], [4.957, 4.532, 6.865], [5.914, 10.472, 8.263], [8.205, 10.479, 9.564], [1.022, 4.642, 8.754], [4.654, 8.32, 7.801], [6.313, 1.542, 10.535], [6.223, 8.823, 10.375], [7.579, 8.41, 8.092], [7.849, 2.363, 8.531], [9.81, 2.325, 15.189], [9.134, 9.117, 6.02], [0.006, 10.264, 12.38], [1.551, 3.405, 7.842], [7.069, 4.34, 10.227], [1.189, 8.236, 9.244], [7.836, 10.374, 12.77], [10.04, 6.0, 10.747], [5.964, 8.612, 13.913], [7.139, 3.821, 8.611], [3.905, 8.012, 11.855], [9.204, 5.132, 5.648], [2.929, 8.582, 15.932], [6.347, 9.361, 5.986], [3.873, 10.435, 6.388], [2.152, 4.928, 9.821], [6.431, 10.147, 13.541], [7.524, 7.031, 5.905], [6.132, 6.511, 11.911], [1.413, 1.694, 10.537], [2.306, 0.413, 6.53], [3.764, 0.6, 10.412], [7.704, 5.474, 6.243], [7.001, 9.549, 9.086], [0.225, 5.644, 6.036], [2.143, 3.384, 6.3], [7.676, 8.526, 6.467], [5.615, 3.677, 8.082], [6.231, 4.824, 5.836], [2.024, 1.841, 5.797], [4.867, 6.618, 9.894], [8.904, 1.76, 11.213], [0.423, 7.21, 5.58], [0.58, 5.734, 7.63], [1.295, 9.807, 5.865], [1.266, 4.502, 5.471], [0.193, 8.676, 6.305], [5.275, 7.674, 11.092], [7.336, 5.424, 11.468], [7.842, 1.504, 9.988], [8.489, 6.402, 10.843], [9.236, 0.667, 12.507], [4.462, 2.715, 11.974], [4.934, 1.299, 11.345], [9.232, 6.826, 21.694], [4.347, 4.213, 14.276], [7.483, 9.579, 23.467], [5.735, 8.29, 23.088], [0.773, 3.134, 18.786], [2.237, 4.306, 21.504], [3.861, 8.188, 19.511], [3.987, 1.896, 23.526], [2.368, 5.487, 17.784], [0.478, 1.437, 16.01], [6.571, 0.157, 15.1], [9.239, 3.047, 23.092], [0.484, 0.462, 21.993], [5.741, 4.298, 21.507], [0.488, 1.896, 23.521], [7.464, 0.15, 19.826], [5.701, 8.017, 17.862], [8.892, 2.391, 18.85], [9.233, 8.291, 23.086], [9.213, 9.195, 19.367], [3.98, 9.58, 23.462], [7.484, 7.138, 23.514], [5.63, 5.484, 17.843], [4.092, 0.206, 19.796], [3.835, 3.023, 19.388], [7.488, 5.132, 19.745], [7.484, 5.707, 21.988], [7.595, 1.328, 17.693], [2.032, 9.197, 14.773], [9.204, 5.38, 17.759], [5.797, 9.386, 19.42], [0.503, 5.473, 19.822], [2.219, 9.419, 19.344], [3.982, 7.14, 23.514], [3.984, 4.336, 23.46], [2.276, 4.28, 19.406], [0.273, 1.307, 18.112], [0.48, 9.582, 23.458], [3.983, 5.709, 21.988], [7.5, 6.726, 17.891], [7.093, 7.175, 15.964], [7.489, 1.894, 23.529], [3.985, 0.462, 22.0], [0.486, 4.337, 23.455], [5.851, 8.949, 15.959], [5.738, 9.549, 21.509], [2.235, 6.829, 21.69], [5.739, 3.044, 23.094], [2.237, 1.576, 21.706], [9.207, 7.882, 17.712], [5.734, 6.823, 21.697], [0.419, 0.239, 19.875], [2.232, 9.552, 21.504], [9.237, 4.301, 21.504], [2.238, 3.048, 23.09], [5.738, 1.573, 21.712], [4.012, 6.792, 18.079], [9.214, 0.008, 17.81], [9.235, 1.577, 21.708], [7.486, 0.459, 22.001], [0.582, 8.222, 19.361], [7.491, 8.044, 19.551], [6.0, 10.495, 17.667], [2.234, 8.292, 23.083], [4.066, 7.368, 15.845], [5.61, 4.178, 19.363], [0.484, 5.711, 21.982], [7.489, 4.335, 23.462], [9.229, 9.552, 21.507], [9.373, 4.224, 19.368], [0.4, 6.741, 17.674], [0.485, 7.141, 23.51], [2.093, 0.385, 17.928], [2.254, 8.154, 17.408], [2.951, 1.762, 13.918], [3.95, 9.869, 16.22], [2.16, 4.429, 15.545], [2.488, 0.92, 15.616], [8.492, 2.18, 16.132], [9.531, 1.804, 13.672], [2.148, 9.768, 12.512], [9.634, 5.671, 14.212], [4.004, 5.54, 19.846], [0.661, 6.387, 15.818], [3.236, 2.406, 16.654], [4.218, 1.501, 18.088], [2.61, 5.944, 11.612], [5.849, 6.002, 14.218], [0.49, 3.2, 11.749]]}, "structure_after_r2SCAN": {"cell_angstrom": [10.5, 10.5, 29.0], "elements": "O O Si O Si O O O O O Si Si O O O O O O O Si O O Si O O O O O Si O O O O Si O Si O Si O O Si O O O Si O O O Si O Si Si Si Si Si O O O O O O O O O Si Si Si Si O Si O Si O O O Hf O O O O O O O Hf Hf O O O O O Hf Hf O O O O O O Hf Hf O O Hf O Hf O O Hf Hf O Hf Hf O O Hf O Hf O O Hf O O O O O O Hf O Hf O O Hf O O O Hf O Hf Hf O O Hf Hf O O O O O Ca Sc O O Ca Ca O O O Sc Ca Ca Ca", "tags": "11101100100001111100010011001010101110101001101101000000001100000111111121221212111222211121221111211111122112211222122221212222112211121122211211111111111111111", "positions_angstrom": [[6.288, 2.327, 17.726], [10.151, 4.643, 9.736], [2.311, 0.591, 9.709], [2.556, 7.418, 8.941], [3.646, 3.071, 13.08], [10.568, 3.841, 14.726], [2.048, 0.667, 8.114], [3.734, 3.728, 6.18], [1.752, 9.547, 10.031], [0.396, 8.59, 7.896], [4.088, 7.032, 8.591], [5.14, 9.681, 7.062], [4.251, 5.845, 7.503], [2.444, 4.133, 12.776], [5.379, 0.431, 12.579], [7.753, 4.811, 12.869], [0.332, 7.32, 10.226], [0.211, 5.622, 12.126], [7.866, 5.01, 7.791], [4.957, 4.532, 6.865], [5.914, 10.472, 8.263], [8.253, 10.444, 9.5], [1.022, 4.642, 8.754], [4.654, 8.32, 7.801], [6.438, 1.523, 10.494], [6.277, 8.824, 10.404], [7.579, 8.41, 8.092], [7.849, 2.363, 8.531], [10.014, 2.355, 14.789], [9.134, 9.117, 6.02], [0.058, 10.019, 12.152], [1.551, 3.405, 7.842], [7.064, 4.328, 10.202], [1.189, 8.236, 9.244], [8.008, 10.59, 12.611], [10.035, 5.998, 10.72], [6.261, 8.707, 13.604], [7.139, 3.821, 8.611], [3.958, 8.054, 11.862], [9.204, 5.132, 5.648], [3.128, 8.43, 15.558], [6.347, 9.361, 5.986], [3.873, 10.435, 6.388], [2.125, 4.89, 9.856], [6.646, 10.274, 13.365], [7.524, 7.031, 5.905], [6.134, 6.446, 11.913], [1.578, 1.61, 10.636], [2.306, 0.413, 6.53], [3.89, 0.526, 10.322], [7.704, 5.474, 6.243], [7.001, 9.549, 9.086], [0.225, 5.644, 6.036], [2.143, 3.384, 6.3], [7.676, 8.526, 6.467], [5.615, 3.677, 8.082], [6.231, 4.824, 5.836], [2.024, 1.841, 5.797], [4.87, 6.649, 9.904], [9.126, 1.756, 10.979], [0.423, 7.21, 5.58], [0.58, 5.734, 7.63], [1.295, 9.807, 5.865], [1.266, 4.502, 5.471], [0.193, 8.676, 6.305], [5.326, 7.673, 11.121], [7.343, 5.391, 11.425], [7.941, 1.476, 9.904], [8.486, 6.398, 10.839], [9.485, 0.645, 12.22], [4.5, 2.738, 11.729], [5.029, 1.3, 11.228], [9.422, 6.541, 21.227], [4.479, 3.889, 14.203], [7.673, 9.294, 23.001], [5.925, 8.005, 22.621], [0.933, 2.834, 18.52], [2.427, 4.021, 21.037], [4.051, 7.926, 19.097], [4.177, 1.611, 23.06], [2.532, 5.257, 17.359], [0.606, 1.449, 15.672], [6.824, 0.139, 14.981], [9.429, 2.763, 22.625], [0.674, 0.178, 21.527], [5.931, 4.013, 21.04], [0.678, 1.612, 23.054], [7.669, -0.161, 19.441], [5.891, 7.726, 17.445], [9.037, 2.204, 18.164], [9.423, 8.006, 22.62], [9.341, 8.998, 18.905], [4.17, 9.296, 22.995], [7.674, 6.854, 23.048], [5.809, 5.206, 17.34], [4.248, -0.062, 19.342], [4.061, 2.761, 18.973], [7.674, 4.868, 19.266], [7.674, 5.422, 21.521], [7.719, 1.114, 16.925], [2.154, 9.144, 14.523], [9.42, 5.162, 17.318], [5.99, 9.102, 18.996], [0.702, 5.228, 19.353], [2.408, 9.188, 18.877], [4.172, 6.856, 23.047], [4.174, 4.051, 22.993], [2.487, 3.996, 18.941], [0.376, 1.085, 17.703], [0.67, 9.297, 22.992], [4.173, 5.425, 21.521], [7.697, 6.467, 17.487], [7.325, 6.935, 15.553], [7.679, 1.609, 23.062], [4.175, 0.178, 21.533], [0.676, 4.052, 22.988], [6.055, 8.757, 15.61], [5.928, 9.264, 21.042], [2.425, 6.544, 21.223], [5.929, 2.76, 22.628], [2.427, 1.292, 21.239], [9.364, 7.669, 17.299], [5.924, 6.538, 21.231], [0.557, -0.017, 19.419], [2.422, 9.268, 21.037], [9.427, 4.017, 21.038], [2.428, 2.763, 22.623], [5.928, 1.288, 21.246], [4.192, 6.546, 17.654], [9.307, -0.188, 17.305], [9.425, 1.292, 21.241], [7.676, 0.175, 21.534], [0.754, 8.008, 18.917], [7.667, 7.765, 19.135], [6.202, 10.206, 17.296], [2.424, 8.008, 22.616], [4.244, 7.197, 15.392], [5.814, 3.901, 18.86], [0.674, 5.427, 21.515], [7.679, 4.05, 22.996], [9.419, 9.267, 21.041], [9.569, 3.954, 18.892], [0.582, 6.552, 17.341], [0.675, 6.856, 23.043], [2.19, 0.122, 17.452], [2.512, 7.941, 17.037], [2.924, 1.644, 13.553], [4.178, 9.688, 15.844], [2.224, 4.454, 15.12], [2.573, 0.767, 15.291], [8.576, 2.158, 15.482], [10.009, 1.81, 13.266], [2.264, 9.882, 12.326], [9.594, 5.769, 14.107], [4.211, 5.275, 19.374], [0.864, 6.371, 15.466], [3.404, 2.173, 16.333], [4.439, 1.234, 17.66], [2.616, 6.066, 11.545], [5.963, 5.535, 14.162], [0.648, 3.287, 11.633]]}, "run_times": ["melt and quench of 2 cells with the learned potential PET-MAD, 64 runs (161 atoms): 2,062 to 7,058 s each on 4 vCPUs (AMD EPYC, Intel Xeon).", "r²SCAN relaxation, 128 runs (161 atoms): 92 to 856 s each on 16 vCPUs (AMD EPYC, Intel Xeon).", "HSE06 single point, 4 runs (161 atoms): 427 to 442 s each on 16 vCPUs (AMD EPYC)."]}